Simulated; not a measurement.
{"material": "amorphous Hf₀.₅La₀.₅O₁.₅N₀.₁₇ on 4H-SiC", "family": "amorphous insulators on GaN and silicon carbide", "design": {"channel": "4H-SiC", "host": "La", "guest": "Hf", "share": 0.5, "nitrogen": 0.1}, "what": "one cell of amorphous Hf₀.₅La₀.₅O₁.₅N₀.₁₇", "formula": "Hf18La18N6O54", "method": "Quenched from the melt with the learned potential PET-MAD, which also gave the vibrations, and relaxed with its cell in r²SCAN (our DFT code). The gap with vibrations is from one snapshot, so its difference from the gap at rest is noisy. A gap is at Γ. It passes over one filled level for every 20 anions, and up to as many empty ones that are spread over fewer than ten atoms. The optical permittivity is from r²SCAN in VASP.", "check_against_measurements": {"summary": "Barriers for holes were compared with 18 photoemission values from three groups, mostly of simple oxides on GaN. A change of insulator within one group's values was 0.63 eV off, against 1.03 eV for predicting no change, but among the metal oxides alone it was hardly better than predicting no change. Barriers for electrons failed the same check (1.6 eV off, no better than no change), and oxynitrides, the interface's own dipole and the other properties are unchecked.", "properties": {"barrier for holes": {"bar": "missed, with an error in a change of 0.63 eV, where 0.5 was allowed and predicting no change gives 1.03", "least_change_taken_as_resolved": "0.65 eV"}}, "failed": {"barrier for electrons": "an error in a change of 1.63 eV, against a bar of 0.50 and 1.60 for predicting no change"}}, "known_limit": "Against 12 measured cases on GaN and SiC, ten of this method's conduction edges were within about 0.8 eV, as often high as low. MgO's was about 3 eV too low, and that of an oxide of Al and Ti 1.5 eV too high. So a change in the barrier for electrons between insulators was no better than predicting none.", "caveats": ["By our own rule, a cell is partly crystallised if its cations' strongest Bragg peak is over half a perfect crystal's. Glassy ones have 0.15 to 0.4 of it, and some lie between.", "The hybrid's gaps of these glasses can miss those of real films by about 2 eV either way. Silica's is 9.9 eV against a measured 8.9 (Afanas'ev and Stesmans, 2000), and MgO's barriers on GaN are 2.3 eV for holes and 0.1 for electrons, against a measured 1.2 and 2.8 (Supardan and colleagues, 2019)."], "quench_ps": 14.1, "partly_crystallised": false, "density_g_cm3": 7.327, "optical_permittivity_zz": 4.257, "gap_ev": {"r2scan": 3.729, "hse06": 4.609, "dielectric_dependent_pbe0": 5.233, "dielectric_dependent_pbe0_with_vibrations": 5.059}, "cations": {"Hf": {"anions_around": 5.722, "median_bond_angstrom": 2.089}, "La": {"anions_around": 6.667, "median_bond_angstrom": 2.504}}, "largest_force_left_ev_angstrom": 0.051, "structure_from_learned_potential": {"lattice_angstrom": [[11.445, 0.0, 0.0], [0.0, 11.445, 0.0], [0.0, 0.0, 11.445]], "sites_fractional": [["Hf", 0.7517, 0.7264, 0.1838], ["O", 0.7018, 0.6451, 0.3397], ["N", 0.0848, 0.3101, 0.1457], ["La", 0.0943, 0.6199, 0.2926], ["Hf", 0.0369, 0.3247, 0.3469], ["La", 0.7474, 0.5428, 0.7376], ["La", 0.3653, 0.5265, 0.7703], ["Hf", 0.7537, 0.8678, 0.7548], ["O", 0.2693, 0.469, 0.9483], ["O", 0.9398, 0.4351, 0.9607], ["O", 0.1108, 0.5771, 0.0776], ["La", 0.9121, 0.2039, 0.8341], ["O", 0.7863, 0.3285, 0.7007], ["O", 0.6687, 0.6868, 0.6353], ["O", 0.0781, 0.778, 0.8901], ["La", 0.8415, 0.3491, 0.121], ["La", 0.7857, 0.0161, 0.0307], ["O", 0.7162, 0.7443, 0.8812], ["Hf", 0.5422, 0.801, 0.9417], ["La", 0.8526, 0.7407, 0.4935], ["O", 0.6691, 0.4142, 0.2268], ["O", 0.4006, 0.9205, 0.9213], ["O", 0.265, 0.7452, 0.3202], ["O", 0.5864, 0.4561, 0.8441], ["La", 0.4776, 0.7317, 0.2989], ["Hf", 0.2519, 0.9043, 0.2371], ["O", 0.278, 0.0818, 0.8014], ["O", 0.771, 0.1293, 0.5356], ["La", 0.3136, 0.3639, 0.2166], ["Hf", 0.5466, 0.8093, 0.5866], ["Hf", 0.4392, 0.0139, 0.7659], ["O", 0.6132, 0.1173, 0.3442], ["O", 0.4912, 0.2754, 0.1514], ["O", 0.0455, 0.1343, 0.6954], ["Hf", 0.0616, 0.7442, 0.7238], ["Hf", 0.5766, 0.2818, 0.3145], ["O", 0.5675, 0.8757, 0.7682], ["Hf", 0.3115, 0.3437, 0.5156], ["O", 0.2354, 0.9597, 0.4115], ["N", 0.1838, 0.4241, 0.4009], ["Hf", 0.7192, 0.9954, 0.4297], ["O", 0.7117, 0.9003, 0.583], ["O", 0.0265, 0.0772, 0.9839], ["O", 0.2132, 0.3836, 0.6731], ["O", 0.9414, 0.4857, 0.2926], ["La", 0.4148, 0.061, 0.4501], ["La", 0.5651, 0.5133, 0.0474], ["O", 0.395, 0.9022, 0.6212], ["O", 0.959, 0.5887, 0.7631], ["N", 0.3878, 0.5537, 0.1701], ["O", 0.1074, 0.2868, 0.8669], ["O", 0.6025, 0.9432, 0.0324], ["La", 0.9355, 0.6521, 0.9733], ["O", 0.8499, 0.3001, 0.3432], ["La", 0.0658, 0.0464, 0.5094], ["Hf", 0.1901, 0.2126, 0.7298], ["O", 0.7833, 0.576, 0.095], ["N", 0.9001, 0.9436, 0.4291], ["O", 0.2463, 0.0641, 0.1146], ["O", 0.8088, 0.0119, 0.8267], ["N", 0.4331, 0.6567, 0.9308], ["O", 0.1268, 0.8843, 0.6465], ["O", 0.8962, 0.7975, 0.6895], ["O", 0.9012, 0.0825, 0.189], ["O", 0.4383, 0.3895, 0.6332], ["La", 0.2547, 0.7756, 0.5275], ["O", 0.8648, 0.8231, 0.0851], ["Hf", 0.815, 0.2897, 0.5269], ["Hf", 0.1068, 0.4061, 0.9959], ["Hf", 0.773, 0.4835, 0.3609], ["N", 0.4142, 0.284, 0.382], ["Hf", 0.074, 0.122, 0.149], ["O", 0.5126, 0.1383, 0.8692], ["O", 0.2548, 0.7991, 0.089], ["O", 0.2051, 0.6394, 0.6916], ["La", 0.578, 0.2717, 0.7318], ["O", 0.2548, 0.1839, 0.5594], ["O", 0.839, 0.5056, 0.5265], ["La", 0.1842, 0.944, 0.939], ["O", 0.735, 0.8941, 0.2677], ["O", 0.5899, 0.7199, 0.1125], ["O", 0.7808, 0.2196, 0.9899], ["O", 0.9932, 0.2998, 0.5218], ["O", 0.0507, 0.6734, 0.5079], ["O", 0.091, 0.1608, 0.3311], ["Hf", 0.2943, 0.6308, 0.0435], ["O", 0.9223, 0.7329, 0.2872], ["O", 0.4994, 0.1145, 0.6314], ["Hf", 0.9184, 0.9137, 0.2591], ["O", 0.0817, 0.9388, 0.2031], ["O", 0.4471, 0.6931, 0.5023], ["La", 0.4601, 0.0768, 0.0694], ["O", 0.42, 0.9423, 0.2401], ["O", 0.665, 0.3659, 0.4557], ["La", 0.0527, 0.4888, 0.603], ["O", 0.5575, 0.8957, 0.4339]]}, "structure_after_r2scan": {"lattice_angstrom": [[11.625, 0.011, -0.029], [0.011, 11.346, -0.049], [-0.029, -0.049, 11.445]], "sites_fractional": [["Hf", 0.7509, 0.727, 0.1825], ["O", 0.7025, 0.6458, 0.3379], ["N", 0.0838, 0.3097, 0.1472], ["La", 0.0915, 0.6218, 0.2945], ["Hf", 0.0365, 0.3247, 0.3477], ["La", 0.7496, 0.5438, 0.7372], ["La", 0.3624, 0.5262, 0.7708], ["Hf", 0.7524, 0.8664, 0.7514], ["O", 0.2695, 0.4675, 0.9505], ["O", 0.9433, 0.4318, 0.963], ["O", 0.113, 0.5771, 0.0789], ["La", 0.9163, 0.2037, 0.8319], ["O", 0.7897, 0.3291, 0.6997], ["O", 0.6701, 0.6901, 0.6369], ["O", 0.0725, 0.7826, 0.8869], ["La", 0.8433, 0.346, 0.1201], ["La", 0.7876, 0.0145, 0.0253], ["O", 0.7177, 0.7459, 0.8814], ["Hf", 0.5452, 0.8004, 0.9418], ["La", 0.8507, 0.7412, 0.4921], ["O", 0.6708, 0.4113, 0.2241], ["O", 0.4041, 0.9198, 0.9235], ["O", 0.2638, 0.743, 0.3204], ["O", 0.5929, 0.4551, 0.8457], ["La", 0.4769, 0.7301, 0.2978], ["Hf", 0.2504, 0.903, 0.2371], ["O", 0.2806, 0.082, 0.802], ["O", 0.7569, 0.1344, 0.5351], ["La", 0.3124, 0.3658, 0.2164], ["Hf", 0.5463, 0.8101, 0.5859], ["Hf", 0.4405, 0.0147, 0.7689], ["O", 0.6069, 0.1177, 0.3389], ["O", 0.4873, 0.2775, 0.1517], ["O", 0.0494, 0.1333, 0.6937], ["Hf", 0.0589, 0.7458, 0.7206], ["Hf", 0.5729, 0.2836, 0.314], ["O", 0.5688, 0.8769, 0.7689], ["Hf", 0.3108, 0.3444, 0.5176], ["O", 0.2384, 0.9591, 0.4129], ["N", 0.1808, 0.4253, 0.4041], ["Hf", 0.7152, 0.997, 0.4286], ["O", 0.7106, 0.9007, 0.5802], ["O", 0.0295, 0.0744, 0.9823], ["O", 0.2135, 0.3843, 0.6743], ["O", 0.9408, 0.487, 0.2943], ["La", 0.4137, 0.061, 0.4517], ["La", 0.5675, 0.5084, 0.0474], ["O", 0.3962, 0.9011, 0.623], ["O", 0.9596, 0.5881, 0.7642], ["N", 0.3893, 0.5548, 0.1715], ["O", 0.1101, 0.2864, 0.8664], ["O", 0.6048, 0.9435, 0.034], ["La", 0.9387, 0.6524, 0.9747], ["O", 0.8521, 0.3003, 0.3425], ["La", 0.0684, 0.0453, 0.5066], ["Hf", 0.1916, 0.2112, 0.73], ["O", 0.7834, 0.5757, 0.0933], ["N", 0.8957, 0.9502, 0.4295], ["O", 0.2441, 0.061, 0.116], ["O", 0.8088, 0.0123, 0.8222], ["N", 0.4332, 0.6564, 0.9313], ["O", 0.1285, 0.8846, 0.6471], ["O", 0.8948, 0.7973, 0.6878], ["O", 0.9022, 0.0845, 0.184], ["O", 0.4369, 0.3884, 0.6365], ["La", 0.2576, 0.7745, 0.5296], ["O", 0.8647, 0.8228, 0.0862], ["Hf", 0.8142, 0.2908, 0.5248], ["Hf", 0.1073, 0.4052, 0.998], ["Hf", 0.7731, 0.4832, 0.3588], ["N", 0.4127, 0.2869, 0.3829], ["Hf", 0.0742, 0.1193, 0.1483], ["O", 0.5124, 0.1404, 0.8721], ["O", 0.2507, 0.7987, 0.087], ["O", 0.204, 0.6414, 0.6916], ["La", 0.5827, 0.2701, 0.7339], ["O", 0.2569, 0.1835, 0.5597], ["O", 0.8379, 0.5067, 0.5254], ["La", 0.1871, 0.943, 0.9352], ["O", 0.7344, 0.8961, 0.2676], ["O", 0.5906, 0.7189, 0.1124], ["O", 0.7837, 0.2186, 0.9848], ["O", 0.9909, 0.2972, 0.5216], ["O", 0.0486, 0.6751, 0.51], ["O", 0.0915, 0.1607, 0.3307], ["Hf", 0.2968, 0.6293, 0.0443], ["O", 0.92, 0.7349, 0.2883], ["O", 0.4987, 0.1139, 0.634], ["Hf", 0.9157, 0.9167, 0.2599], ["O", 0.0802, 0.9387, 0.2149], ["O", 0.4481, 0.6918, 0.5034], ["La", 0.4601, 0.0734, 0.0742], ["O", 0.4171, 0.9376, 0.2394], ["O", 0.6663, 0.3669, 0.4516], ["La", 0.0527, 0.4873, 0.6032], ["O", 0.5553, 0.8964, 0.4336]]}, "run_times": ["r²SCAN and HSE06 on the channel's crystal in our DFT code (8 atoms): 8 s on 16 vCPUs (Intel Xeon).", "melt, quench and vibrations of the glass with PET-MAD, 6 runs (96 atoms): 1,494 to 1,946 s each on 4 vCPUs (AMD EPYC).", "r²SCAN relaxation of the glass in our DFT code, 6 runs (96 atoms): 214 to 1,687 s each on 16 vCPUs (Intel Xeon).", "levels of the glass in our DFT code, once with HSE06 and twice with dielectric-dependent PBE0, 6 runs (96 atoms): 735 to 1,010 s each on 16 vCPUs (Intel Xeon).", "melt and quench of the insulator on the channel with PET-MAD, 10 runs (270 atoms): 525 to 1,299 s each on 16 vCPUs (AMD EPYC, Intel Xeon).", "r²SCAN relaxation of the stack in our DFT code, 10 runs (366 atoms): 244 to 863 s each on 16 vCPUs (Intel Xeon)."]}